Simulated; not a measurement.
{"formula": "Cd4TeSe3", "space_group": "R3m", "property": "Seebeck coefficient against doping and temperature", "of": {"carriers": "electrons"}, "method": {"name": "Boltzmann equation at a constant relaxation time, on HSE06's bands with spin–orbit coupling, as our own script fitted them to its levels and r²SCAN's", "program": "The DFT code and BoltzTraP2 26.3.1", "known_error": "In our tests on 16 doped crystals with gaps under 1 eV in r²SCAN, it missed 66 measured coefficients by 20 μV/K in the median, and nine in ten by under 70."}, "notes": ["BoltzTraP2 interpolated the bands from 75 k-points that symmetry leaves distinct, and misses further points near the edges by about 1 meV.", "Each mass is that of one parabolic band with as many electrons and the same conductivity or Seebeck coefficient. Those are of the electrons alone, and count the undoped crystal's own among them.", "The values without an axis are for grains of all orientations side by side.", "While one sign of carrier conducts, the coefficient depends on how the relaxation time changes with energy, and not on its length. The second set of values has scattering in proportion to the density of states, which in doped crystals missed measurements by more, nearly always falling short, and sometimes had the wrong sign.", "The highest power factor is sought among the dopings of 10¹⁷ to 10²¹ per cm³ that give the coefficient the carriers' own sign, and leave the Fermi level within 0.5 eV of the gap.", "Doping only moves the Fermi level in the static crystal's bands, which is crude at 10²¹ per cm³. Phonon drag and polarons are left out, and whether the crystal can be so doped or so heated isn't calculated.", "The remaining notes are on the crystal's structure and ground state.", "The ground state's two gaps alone don't show whether spin–orbit coupling has inverted the bands.", "With spin–orbit coupling a gap in r²SCAN+rVV10 is usually too narrow, unless the bands are inverted, so it needn't be nearer the real one than the gap without."], "caution": "Some of these results are doubtful; see the notes after them.", "structure": {"cell": {"a": 4.388, "c": 42.991}, "sites": [["Cd", "3a", 0, 0, 0], ["Cd", "3a", 0, 0, 0.2419], ["Cd", "3a", 0, 0, 0.4943], ["Cd", "3a", 0, 0, 0.747], ["Te", "3a", 0, 0, 0.3074], ["Se", "3a", 0, 0, 0.0612], ["Se", "3a", 0, 0, 0.5559], ["Se", "3a", 0, 0, 0.8085]], "relaxed_in": "r²SCAN+rVV10", "starting_structure": "a calculated one from the Alexandria database"}, "values": {"net_doping_per_cm3": [1e+18, 1e+19, 1e+20, 1e+21], "seebeck_coefficient_microvolt_per_K": {"300 K": [-213, -72, null, null], "600 K": [-303, -132, null, null], "900 K": [-333, -178, -62, null]}, "seebeck_coefficient_with_scattering_by_density_of_states_microvolt_per_K": {"300 K": [-162, -38, null, null], "600 K": [-244, -80, null, null], "900 K": [-288, -118, -15, null]}, "seebeck_coefficient_by_axis_microvolt_per_K": {"a": {"300 K": [-212, -72, null, null], "600 K": [-303, -132, null, null], "900 K": [-323, -179, -64, null]}, "c": {"300 K": [-213, -72, null, null], "600 K": [-304, -132, null, null], "900 K": [-354, -178, -58, null]}}, "conductivity_over_relaxation_time_1e18_per_ohm_m_s": {"300 K": [0.24, 2.1, null, null], "600 K": [0.22, 2.0, null, null], "900 K": [0.22, 1.9, 13, null]}, "conductivity_over_relaxation_time_by_axis_1e18_per_ohm_m_s": {"a": {"300 K": [0.24, 2.1, null, null], "600 K": [0.22, 2.0, null, null], "900 K": [0.22, 1.9, 13, null]}, "c": {"300 K": [0.24, 2.1, null, null], "600 K": [0.22, 2.0, null, null], "900 K": [0.22, 1.9, 13, null]}}, "undoped_seebeck_coefficient_microvolt_per_K": {"600 K": -310, "900 K": -236}, "undoped_seebeck_coefficient_with_scattering_by_density_of_states_microvolt_per_K": {"600 K": -534, "900 K": -368}, "undoped_seebeck_coefficient_by_axis_microvolt_per_K": {"a": {"600 K": -198, "900 K": -155}, "c": {"600 K": -630, "900 K": -462}}, "undoped_conductivity_over_relaxation_time_1e18_per_ohm_m_s": {"600 K": 0.0061, "900 K": 0.077}, "undoped_conductivity_over_relaxation_time_by_axis_1e18_per_ohm_m_s": {"a": {"600 K": 0.0068, "900 K": 0.085}, "c": {"600 K": 0.0047, "900 K": 0.061}}, "undoped_carriers_of_each_sign_per_cm3": {"600 K": 2.1e+16, "900 K": 3e+17}, "fermi_level_above_the_conduction_band_bottom_eV": {"300 K": [0.01, 0.14, null, null], "600 K": [-0.05, 0.12, null, null], "900 K": [-0.12, 0.09, 0.49, null]}, "conductivity_mass_in_electron_masses": {"300 K": [0.12, 0.13, null, null], "600 K": [0.13, 0.14, null, null], "900 K": [0.14, 0.15, 0.21, null]}, "seebeck_mass_in_electron_masses": {"300 K": [0.11, 0.11, null, null], "600 K": [0.11, 0.12, null, null], "900 K": [0.12, 0.12, 0.15, null]}, "highest_power_factor_over_relaxation_time_1e10_W_per_m_K2_s": {"300 K": 1.3, "600 K": 3.5, "900 K": 6.3}, "doping_at_that_power_factor_per_cm3": {"300 K": 3e+18, "600 K": 1e+19, "900 K": 2e+19}, "seebeck_coefficient_at_that_power_factor_microvolt_per_K": {"300 K": -134, "600 K": -134, "900 K": -134}, "gap_of_these_bands_eV": 0.63}, "ground_state": {"method": "r²SCAN+rVV10", "program": "dft", "energy_above_hull_meV_per_atom": 14, "magnetic_order": "none"}, "notes_on_the_results": {"notes": ["The bands are r²SCAN's, corrected by a fit to HSE06's own levels at 34 k-points. Near the edges the fit misses a point that is left out of it by about 1 meV, on average.", "The bands have a gap of 0.63 eV, against a gap of 0.27 eV in r²SCAN with spin–orbit coupling. HSE06 was made self-consistent on a thin k-mesh, which can widen a narrow gap by about 0.05 eV.", "Within 0.3 eV of their bottom, the conduction bands have minima at Γ (one valley).", "The undoped crystal's own electrons and holes change the coefficient by 10 μV/K or more up to 10¹⁸ per cm³ at 900 K, and the second set's often at heavier doping and lower temperature too. Those values hang on the gap, and on giving electrons and holes the same relaxation time.", "The undoped values hang on the gap, and the coefficient above all on the assumption that electrons and holes have the same relaxation time. At 600 K they hold only for a perfect crystal, since a real one's defects can outnumber so few carriers. At 300 K the gap is too wide for the sums to give them.", "A null Seebeck coefficient at one doping is where the Fermi level would lie over 0.5 eV beyond the gap, which wasn't calculated.", "The remaining notes are on the crystal's structure and ground state.", "Another structure of this formula, one from the Materials Project in space group Pmm2, lies 6 meV per atom below the crystal.", "In r²SCAN+rVV10, a gap as narrow as this crystal's is often half the real one, or less."]}, "run_times": {"this_property": ["r²SCAN single point, 2 runs (8 atoms): 10 s (49 k-points) and 12 s (196 k-points) on 4 vCPUs (AMD EPYC).", "r²SCAN single point with band energies, 2 runs (8 atoms, 98 k-points): 12 s (bands at 3 k-points) and 22 s (bands at 59 k-points) on 4 vCPUs (AMD EPYC).", "r²SCAN+SOC single point with band energies, 5 runs (8 atoms, 100 k-points): from 15 s (bands at 4 k-points) to 21 s (bands at 36 k-points) on 16 vCPUs (AMD EPYC), summing to 89 s.", "Gaussian-process model of a hybrid's correction to the bands, 3 runs: 1 s each on 4 vCPUs (Intel Xeon), summing to 3 s.", "HSE06+SOC single point with band energies, 2 runs (8 atoms, 16 k-points, light settings): 4.0 min (bands at 12 k-points) and 5.3 min (bands at 18 k-points) on 16 vCPUs (AMD EPYC).", "BoltzTraP2, band interpolation and Boltzmann transport (8 atoms, 12 bands, 75 irreducible k-points): 6 s on 4 vCPUs (Intel Xeon).", "BoltzTraP2, band interpolation and search for valleys (8 atoms, 12 bands, 75 irreducible k-points): 6 s on 4 vCPUs (Intel Xeon).", "Together these used 2.9 vCPU-hours."]}}